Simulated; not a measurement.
{"formula": "LuNi5", "space_group": "P6/mmm", "property": "magnetic moments under pressure", "method": {"name": "r²SCAN, from cells of slightly less and more volume with the shape and atoms relaxed, at 0 K", "program": "dft", "known_error": "In our tests of r²SCAN on three strongly magnetic metals, the net moment's fall with pressure was within 12% of the measured one in two of them, but three times too small in YFe₂, and in 29 crystals whose d ln m/d ln V was 1 or more, another meta-GGA found no magnetic order in half, and typically differed by a factor of two in the rest."}, "notes": ["The remaining notes are on the crystal's structure and ground state.", "r²SCAN can give a metal moments that are too large, or that the real one lacks, and can choose the wrong order."], "structure": {"cell": {"a": 4.784, "c": 3.908}, "sites": [["Lu", "1a", 0, 0, 0], ["Ni", "2c", "1/3", "2/3", 0], ["Ni", "3g", 0.5, 0, 0.5]], "relaxed_in": "r²SCAN", "starting_structure": "a measured one from the Crystallography Open Database"}, "values": {"log_moment_slope_with_log_volume": 1.25, "hydrostatic_bulk_modulus_GPa": 172}, "ground_state": {"method": "r²SCAN", "program": "dft", "energy_above_hull_meV_per_atom": 0, "magnetic_order": "ferromagnetic"}, "notes_on_the_results": {"notes": ["With 2% less and more volume (steps of 0.02 in ln V), and the shape and atoms relaxed, in the same magnetic order, the pressure changes by +3.60 and −3.28 GPa, which is a bulk modulus of 172 GPa. Each 1% of volume changes a by 0.36% and c by 0.28%.", "The integral of the spin density's size, which is 0.47 μB per atom, changes by −2.46% when squeezed and by +2.53% when stretched, so d ln m/d ln V is 1.25. The net moment changes by −0.037 and +0.039 μB per formula unit."]}, "run_times": {"this_property": ["r²SCAN relaxation in a fixed cell, 5 runs (6 atoms, 1,573 k-points, spin-polarised, 1 step): 6 to 15 s each on 16 vCPUs (AMD EPYC), summing to 55 s."]}}